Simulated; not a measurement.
{"formula": "Ba3CuAu", "space_group": "C2/m", "property": "one free layer's structure and bands, and the energy to peel it off the crystal", "method": {"name": "r²SCAN+rVV10", "program": "dft", "known_error": "In our tests its exfoliation energies lay within the wide scatter of measurements for three crystals and 35% under the one measurement for a fourth, and of gapless layers only graphene has been compared, whose work function it put 0.3 eV too low."}, "notes": ["The layer's values leave out spin–orbit coupling.", "The layer was relaxed with about 14 Å of vacuum between its images, keeping its symmetry, and wasn't tested for distortions or unstable vibrations. Its cell is converged to about 0.3% by its stress, with any steps made between relaxations in fixed cells.", "The space group and the ground state are the bulk crystal's, as are the sizes of the errors in the later notes, though their warnings about the method hold for the layer too."], "caution": "Some of these results are doubtful; see the notes after them.", "structure": {"free_layer": {"layer_group_in_its_standard_setting": "c2/m11", "cell": {"a": 4.376, "b": 12.46, "gamma": 100.11}, "columns": ["element", "x", "y", "height_Å"], "atoms": [["Ba", 0.8258, 0.6516, -2.085], ["Ba", 0.4837, 0.9675, -1.903], ["Ba", 0.651, 0.3019, -1.504], ["Ba", 0.349, 0.6981, 1.504], ["Ba", 0.5163, 0.0325, 1.903], ["Ba", 0.1742, 0.3484, 2.085], ["Cu", 0.2487, 0.4973, -0.499], ["Cu", 0.7513, 0.5027, 0.499], ["Au", 0.068, 0.136, -0.134], ["Au", 0.932, 0.864, 0.134]], "relaxed_in": "r²SCAN+rVV10"}, "bulk_crystal": {"cell": {"a": 19.035, "b": 4.33, "c": 9.877, "beta": 101.48}, "sites": [["Ba", "4i", 0.0558, 0, 0.3534], ["Ba", "4i", 0.2206, 0, 0.7], ["Ba", "4i", 0.3979, 0, 0.0421], ["Cu", "4i", 0.2317, 0, 0.0333], ["Au", "4i", 0.421, 0, 0.3836]], "relaxed_in": "r²SCAN+rVV10", "starting_structure": "a calculated one from the Alexandria database"}}, "values": {"exfoliation_energy_meV_per_Å2": 39.0, "exfoliation_energy_meV_per_atom": 207, "layer_band_gap_eV": 0.0, "layer_states_at_fermi_level_per_eV_per_atom": 0.83, "layer_work_function_eV": 2.64, "layer_magnetic_order": null, "layer_thickness_between_outermost_nuclei_Å": 4.17, "layer_strain_when_freed_percent": {"least": -0.1, "greatest": 1.1}, "layer_spacing_in_the_crystal_Å": 7.5, "shortest_contact_between_layers_Å": 4.13}, "ground_state": {"method": "r²SCAN+rVV10", "program": "dft", "energy_above_hull_meV_per_atom": 32, "magnetic_order": "ferromagnetic", "kind_of_order_is_decided_in_this_method": false}, "notes_on_the_results": {"notes": ["Those differ slightly, which adds to the error of any difference between the runs, and can by itself fail a check.", "The crystal's moments died in the free layer, and its values are without them. But its runs passed through a lower state on the way, so it may well be magnetic, and no order is given.", "The shortest contact between the crystal's layers is Ba–Ba, which may be partly a chemical bond, unlike those in the van der Waals crystals of our tests.", "The remaining notes are on the crystal's structure and ground state.", "The magnetic order is undecided, since no order with opposed spins was tried. DFT often gives a metal weak moments that the real one lacks, so this one's may not be real."]}, "run_times": {"this_property": ["r²SCAN+rVV10 single point, 7 runs (10 atoms, 585 k-points, spin-polarised): 3.2 to 5.4 min each on 16 vCPUs (AMD EPYC), summing to 28 min.", "r²SCAN+rVV10 single point, 5 runs (10 atoms, 65 k-points, cell with vacuum): from 62 s to 10 min (spin-polarised) on 16 vCPUs (AMD EPYC), summing to 27 min.", "r²SCAN+rVV10 relaxation in a fixed cell, 6 runs (10 atoms, 65 k-points, cell with vacuum): from 80 s (2 steps) to 5.2 min (7 steps) on 16 vCPUs (AMD EPYC), summing to 18 min.", "r²SCAN+rVV10 single point with band energies (10 atoms, 65 k-points, bands at 98 k-points, cell with vacuum): 94 s on 16 vCPUs (AMD EPYC).", "Together these used 20 vCPU-hours."]}}